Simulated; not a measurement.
{"material": "amorphous SiO₂/largely crystalline HfO₂ with an oxide layer of Na", "family": "dipole layers between amorphous silica and largely crystalline hafnia", "design": {"dopant": "Na", "codopant": null, "share": 50}, "added_cations_1e14_per_cm2": {"Na": 7.26}, "method": "Learned potentials made this structure. NEP89 quenched the two films, and PET-MAD relaxed them, and then, with every mass set to 25 u, melted the middle of the stack at 5000 K, held it at 3200 K for 4.5 ps, cooled it to 1400 K in 9 ps and then to 100 K, and relaxed it. r²SCAN at 500 eV (PAW, Γ point, dipole correction) then relaxed it for up to 12 steps, towards 0.12 eV/Å. Atoms tagged 0 stayed where the potentials put them, and those tagged 2 moved as one body. The undoped stacks' and crystalline oxides' values were calculated beforehand in the DFT code, with the same PAW files. A threshold shift is the vacuum step of a blank, which is the same stack with a layer of HfO₂, less this stack's.", "check_against_measurements": "This method missed its check: for six elements, differences between mean shifts were 0.32 V off, where 0.25 was allowed and predicting no change gives 0.44. That supports a large change's direction, and not its size. The other quantities are unchecked. No measured shift was compared for Na.", "limits": "There is no silicon channel, gate metal or fixed charge, and the layer was put at the interface by hand. The potentials have no explicit long-range electrostatics. PET-MAD's energies favour large dipoles more than r²SCAN's do, so it probably exaggerates differences between layers. The slab's free faces can set its gap. The melt's height is fixed by an assumed volume for each oxide, which the added thickness mostly repeats.", "note": "This is one small glass. Its step scatters from glass to glass by 0.6 to 1.2 V, depending on the layer, so only the mean of many is a prediction. A state's shares are as the DFT code divides it among the atoms, and another division would give other shares.", "zero_of_the_shifts": "The blank only adds HfO₂ to HfO₂, which should shift nothing, yet its vacuum step lies 0.26 ± 0.05 V from that of the stack with no layer, for an unknown cause. So the zero of these shifts is unsure by about that much, and those from the blank were mostly more negative than the measured ones.", "threshold_shift_of_all_cells_V": {"mean": -1.595, "standard_error": 0.097, "cells": 127, "mean_from_the_stack_with_no_layer": -1.33}, "r2SCAN": {"vacuum_step_hafnia_less_silica_eV": 0.448, "slab_gap_eV": 3.655, "highest_filled_state_shares": {"O": 0.95, "Si": 0.0, "Hf": 0.05, "Na": 0.0}, "lowest_empty_state_shares": {"O": 0.66, "Si": 0.22, "Hf": 0.01, "Na": 0.11}, "threshold_shift_V": -1.446, "largest_force_left_eV_per_angstrom": 1.563, "dopants": {"Na": {"effective_coordination_number": 4.24, "oxygen_bond_angstrom": 2.378, "share_of_its_oxygens_on_Si": 0.55, "share_of_its_oxygens_on_Hf": 0.52}}, "Si_O_Si_bridges": 47, "oxygens_on_one_Si": 4, "O_O_bonds": 0}, "structure_from_the_learned_potentials": {"cell_angstrom": [10.5, 10.5, 28.0], "elements": "O O Si Si Si Si O Si O O O Si O O O O O O O O Si Si Si Si O O O O O O O Si O O O O O O Si O Si O O O Si Si Si Si O O Si Si Si O O O Si O O O O O O Si Si Si O O O O O O Hf O O O Hf O Hf O O Hf Hf O Hf O O O O Hf O Hf Hf O O O O O O O O O O O O O O O O Hf O O Hf Hf O Hf O O O O Hf Hf Hf O Hf Hf Hf Hf O O O O O O Hf O O O O Hf Hf O O Hf Na Na Na Na O Na Na O Na O O Na", "tags": "010000111110011101010010010000100010011011011011111011111011000100110000112111222221222122211122112221212111111212222112121212211211222112112121111111111111", "positions_angstrom": [[1.488, 1.186, 6.947], [3.736, 1.491, 9.856], [5.208, 3.607, 6.291], [2.001, 6.512, 8.512], [0.108, 1.765, 7.642], [2.524, 10.424, 6.721], [8.623, 3.172, 11.419], [8.169, 1.6, 11.982], [2.87, 3.152, 11.519], [3.931, 0.553, 12.267], [5.629, 3.526, 15.011], [10.142, 4.735, 7.942], [2.964, 9.984, 8.24], [9.894, 9.946, 10.101], [4.721, 9.563, 10.211], [7.826, 0.027, 12.805], [0.076, 7.246, 5.148], [7.94, 7.715, 13.136], [6.92, 10.474, 6.16], [5.695, 9.022, 12.626], [5.449, 0.636, 6.494], [6.545, 5.991, 6.433], [3.923, 4.434, 11.505], [3.738, 6.014, 6.156], [5.057, 3.62, 7.908], [6.784, 4.094, 9.922], [7.717, 6.801, 5.677], [5.443, 2.107, 5.814], [2.614, 6.814, 5.324], [1.752, 9.341, 5.79], [2.23, 7.104, 9.983], [5.653, 4.68, 8.971], [9.348, 0.839, 7.132], [1.266, 7.563, 7.516], [7.632, 8.797, 10.805], [9.539, 5.99, 7.121], [3.376, 6.123, 7.741], [3.284, 8.375, 12.042], [8.256, 4.396, 10.508], [9.103, 8.836, 6.262], [4.37, 9.521, 11.849], [0.165, 1.757, 9.269], [10.342, 3.314, 7.161], [9.819, 1.255, 11.962], [6.265, 3.735, 13.564], [9.23, 7.217, 6.077], [3.003, 1.544, 11.315], [7.319, 9.054, 12.444], [4.459, 5.006, 10.039], [9.19, 4.554, 9.209], [0.128, 0.843, 10.64], [4.172, 0.146, 9.119], [2.332, 7.096, 11.659], [7.178, 2.385, 13.161], [8.347, 5.807, 11.354], [0.943, 7.205, 12.348], [8.269, 6.053, 13.036], [7.96, 9.428, 8.357], [1.644, 0.696, 11.133], [7.697, 0.934, 10.428], [6.523, 4.466, 5.865], [3.907, 4.44, 5.728], [3.986, 0.092, 5.974], [8.26, 10.011, 9.894], [1.427, 7.761, 5.899], [8.323, 10.082, 6.93], [5.119, 3.854, 12.393], [3.137, 5.711, 12.105], [5.176, 6.732, 5.966], [1.083, 5.178, 8.552], [6.45, 5.825, 8.084], [5.37, 0.556, 8.113], [7.629, 1.787, 18.662], [1.003, 2.583, 16.85], [7.545, 4.145, 21.03], [9.228, 5.875, 19.061], [5.888, 9.464, 17.774], [0.848, 5.409, 17.035], [7.546, 7.926, 22.409], [0.55, 6.679, 20.828], [4.045, 4.15, 21.04], [5.796, 5.261, 21.313], [4.043, 7.928, 22.415], [4.329, 8.257, 17.028], [5.796, 0.017, 21.322], [0.545, 4.149, 21.039], [9.295, 1.38, 22.802], [7.476, 2.985, 17.008], [2.294, 1.384, 22.809], [4.045, 2.68, 22.433], [5.795, 1.382, 22.799], [0.577, 6.685, 18.529], [7.356, 6.658, 18.615], [5.807, 2.785, 18.886], [2.295, 9.077, 22.846], [2.295, 3.829, 22.852], [2.295, 2.81, 19.073], [9.523, 0.182, 15.485], [9.292, 3.825, 22.851], [0.548, 9.403, 21.029], [4.037, 1.431, 20.846], [2.276, 7.934, 18.544], [2.294, 6.634, 22.793], [7.645, 8.347, 17.468], [7.544, 1.427, 20.844], [9.422, 2.724, 18.809], [1.579, 2.135, 14.07], [5.729, 5.41, 19.143], [3.96, 2.92, 17.078], [5.792, 4.042, 17.204], [7.373, 0.328, 17.202], [4.033, 6.679, 20.829], [9.241, 9.723, 17.265], [0.547, 7.927, 22.414], [5.797, 9.073, 22.841], [2.295, 0.023, 21.327], [7.545, 9.4, 21.023], [4.28, 0.287, 17.231], [0.685, 0.074, 17.467], [4.043, 9.404, 21.029], [2.617, 9.587, 17.377], [0.545, 2.68, 22.434], [4.084, 1.666, 18.752], [9.296, 6.63, 22.781], [0.583, 1.657, 18.75], [9.295, 5.26, 21.313], [2.295, 5.267, 21.318], [4.048, 6.812, 18.634], [5.782, 0.27, 19.275], [5.798, 3.826, 22.852], [6.924, 5.721, 16.909], [2.485, 0.236, 19.16], [5.793, 6.632, 22.78], [0.547, 1.432, 20.847], [7.545, 2.678, 22.43], [2.343, 5.466, 19.176], [9.232, 0.171, 19.118], [9.294, 9.07, 22.839], [2.197, 10.056, 15.48], [2.356, 4.148, 17.541], [9.297, 0.017, 21.322], [10.316, 8.026, 17.278], [7.543, 6.673, 20.825], [0.858, 1.033, 15.451], [6.088, 7.89, 9.293], [7.611, 1.446, 15.27], [0.551, 3.928, 13.238], [9.311, 4.298, 17.059], [6.933, 5.236, 13.504], [5.319, 6.668, 15.478], [3.815, 1.9, 14.968], [3.981, 5.461, 17.093], [0.289, 7.256, 14.695], [5.743, 7.957, 19.11], [9.541, 5.61, 13.818], [9.896, 7.579, 10.884]]}, "structure_after_r2SCAN": {"cell_angstrom": [10.5, 10.5, 28.0], "elements": "O O Si Si Si Si O Si O O O Si O O O O O O O O Si Si Si Si O O O O O O O Si O O O O O O Si O Si O O O Si Si Si Si O O Si Si Si O O O Si O O O O O O Si Si Si O O O O O O Hf O O O Hf O Hf O O Hf Hf O Hf O O O O Hf O Hf Hf O O O O O O O O O O O O O O O O Hf O O Hf Hf O Hf O O O O Hf Hf Hf O Hf Hf Hf Hf O O O O O O Hf O O O O Hf Hf O O Hf Na Na Na Na O Na Na O Na O O Na", "tags": "010000111110011101010010010000100010011011011011111011111011000100110000112111222221222122211122112221212111111212222112121212211211222112112121111111111111", "positions_angstrom": [[1.488, 1.186, 6.947], [3.761, 1.4, 10.004], [5.208, 3.607, 6.291], [2.001, 6.512, 8.512], [0.108, 1.765, 7.642], [2.524, 10.424, 6.721], [8.754, 3.074, 11.241], [8.249, 1.5, 11.762], [2.728, 3.155, 11.272], [4.045, 0.426, 12.274], [5.728, 3.362, 14.604], [10.142, 4.735, 7.942], [2.964, 9.984, 8.24], [9.939, 9.813, 10.037], [4.736, 9.481, 10.145], [7.912, -0.125, 12.634], [0.076, 7.246, 5.148], [8.023, 7.539, 13.038], [6.92, 10.474, 6.16], [5.774, 8.846, 12.509], [5.449, 0.636, 6.494], [6.545, 5.991, 6.433], [3.848, 4.332, 11.347], [3.738, 6.014, 6.156], [5.057, 3.62, 7.908], [6.766, 4.108, 9.951], [7.717, 6.801, 5.677], [5.443, 2.107, 5.814], [2.614, 6.814, 5.324], [1.752, 9.341, 5.79], [2.262, 7.067, 9.977], [5.653, 4.68, 8.971], [9.348, 0.839, 7.132], [1.266, 7.563, 7.516], [7.697, 8.645, 10.73], [9.539, 5.99, 7.121], [3.376, 6.123, 7.741], [3.357, 8.269, 11.99], [8.29, 4.34, 10.434], [9.103, 8.836, 6.262], [4.425, 9.428, 11.795], [0.168, 1.693, 9.252], [10.342, 3.314, 7.161], [9.892, 1.149, 11.866], [6.287, 3.554, 13.167], [9.23, 7.217, 6.077], [2.907, 1.457, 11.513], [7.392, 8.893, 12.367], [4.436, 5.059, 9.958], [9.103, 4.478, 9.078], [0.213, 0.688, 10.557], [4.172, 0.146, 9.119], [2.395, 7.008, 11.658], [7.183, 2.212, 12.804], [8.528, 5.756, 11.212], [1.002, 7.048, 12.338], [8.344, 5.872, 12.89], [7.96, 9.428, 8.357], [1.719, 0.414, 10.952], [7.756, 0.841, 10.286], [6.523, 4.466, 5.865], [3.907, 4.44, 5.728], [3.986, 0.092, 5.974], [8.309, 9.888, 9.863], [1.427, 7.761, 5.899], [8.323, 10.082, 6.93], [5.066, 3.615, 12.091], [3.225, 5.637, 12.07], [5.176, 6.732, 5.966], [1.083, 5.178, 8.552], [6.45, 5.825, 8.084], [5.37, 0.556, 8.113], [8.039, 1.292, 17.941], [1.488, 2.13, 15.997], [7.982, 3.626, 20.288], [9.676, 5.392, 18.288], [6.341, 8.969, 17.033], [1.302, 4.978, 16.262], [7.983, 7.407, 21.667], [0.988, 6.16, 20.086], [4.483, 3.632, 20.298], [6.234, 4.742, 20.572], [4.481, 7.41, 21.673], [4.753, 7.784, 16.29], [6.233, -0.502, 20.58], [0.983, 3.631, 20.298], [9.733, 0.861, 22.06], [7.831, 2.535, 16.318], [2.732, 0.866, 22.068], [4.483, 2.162, 21.691], [6.233, 0.863, 22.058], [1.027, 6.201, 17.83], [7.807, 6.203, 17.89], [6.236, 2.282, 18.261], [2.733, 8.558, 22.104], [2.733, 3.31, 22.111], [2.672, 2.32, 18.352], [10.009, -0.289, 14.7], [9.729, 3.306, 22.109], [0.986, 8.885, 20.288], [4.475, 0.912, 20.105], [2.714, 7.465, 17.812], [2.731, 6.115, 22.051], [8.143, 7.886, 16.783], [7.981, 0.908, 20.102], [9.854, 2.233, 18.011], [2.134, 1.637, 13.138], [6.166, 4.931, 18.421], [4.379, 2.444, 16.47], [6.179, 3.631, 16.665], [7.827, -0.151, 16.446], [4.471, 6.161, 20.087], [9.699, 9.268, 16.512], [0.985, 7.408, 21.672], [6.235, 8.554, 22.099], [2.733, -0.496, 20.585], [7.983, 8.881, 20.281], [4.734, -0.186, 16.49], [1.136, -0.348, 16.657], [4.481, 8.885, 20.288], [3.06, 9.116, 16.647], [0.983, 2.161, 21.692], [4.516, 1.166, 18.057], [9.734, 6.111, 22.04], [1.001, 1.18, 18.018], [9.733, 4.742, 20.572], [2.732, 4.748, 20.576], [4.462, 6.356, 17.931], [6.238, -0.237, 18.521], [6.236, 3.308, 22.11], [7.342, 5.288, 16.206], [2.918, -0.27, 18.398], [6.231, 6.114, 22.038], [0.985, 0.913, 20.105], [7.983, 2.159, 21.688], [2.742, 4.986, 18.446], [9.696, -0.323, 18.359], [9.732, 8.551, 22.098], [2.707, 9.677, 14.723], [2.772, 3.669, 16.835], [9.734, -0.502, 20.581], [10.812, 7.592, 16.58], [7.981, 6.154, 20.084], [1.325, 0.564, 14.676], [5.988, 7.671, 9.572], [8.081, 1.062, 14.668], [0.646, 3.591, 12.934], [9.655, 3.898, 16.328], [6.919, 5.072, 13.051], [5.575, 6.126, 14.842], [4.398, 1.164, 14.567], [4.366, 5.004, 16.425], [0.585, 6.613, 14.58], [6.176, 7.48, 18.358], [9.541, 5.253, 13.674], [9.949, 7.614, 11.028]]}, "run_times": ["melt and quench of 2 cells with the learned potential PET-MAD, 64 runs (156 atoms): 2,113 to 5,849 s each on 4 vCPUs (AMD EPYC, Intel Xeon).", "r²SCAN relaxation, 127 runs (156 atoms): 108 to 734 s each on 16 vCPUs (AMD EPYC, Intel Xeon).", "HSE06 single point, 4 runs (156 atoms): 373 to 751 s each on 16 vCPUs (AMD EPYC, Intel Xeon)."]}